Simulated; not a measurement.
{"formula": "VRh8Ga2", "space_group": "C2/m", "property": "electric field gradients and quadrupole couplings", "method": {"name": "r²SCAN", "program": "dft", "known_error": "In our tests on 74 crystals, 83 quadrupole couplings of various elements lay typically 10% from the measured ones, and within 25% four times in five, though small ones can be far off."}, "notes": ["The gradients are for atoms at rest. Vzz is the tensor's principal value of largest size. A coupling is the size of eQVzz/h, for the isotope's tabulated quadrupole moment Q (Stone, IAEA, INDC(NDS)-0833, 2021). A site's number counts its element's sites in the structure's order."], "caution": "Some of these results are doubtful; see the notes after them.", "values": {"sites": {"V": {"Vzz_1e21_V_per_m2": -0.7, "asymmetry": 0.63, "isotope": "51V", "quadrupole_coupling_size_MHz": 0.882, "highest_NQR_line_MHz": 0.181}, "Rh1": {"Vzz_1e21_V_per_m2": 2.76, "asymmetry": 0.44}, "Rh2": {"Vzz_1e21_V_per_m2": -3.33, "asymmetry": 0.86}, "Rh3": {"Vzz_1e21_V_per_m2": -3.19, "asymmetry": 0.95}, "Rh4": {"Vzz_1e21_V_per_m2": 2.85, "asymmetry": 0.16}, "Ga": {"Vzz_1e21_V_per_m2": -3.35, "asymmetry": 0.29, "Vzz_axis": "at 45° to its shortest bond (to Rh)", "isotope": "69Ga", "quadrupole_coupling_size_MHz": 13.9, "highest_NQR_line_MHz": 7.02}}}, "structure": {"cell": {"a": 13.485, "b": 3.858, "c": 6.047, "beta": 106.65}, "sites": [["V", "2a", 0, 0, 0], ["Rh", "4i", 0.0972, 0, 0.4524], ["Rh", "4i", 0.1781, 0, 0.9156], ["Rh", "4i", 0.3667, 0, 0.8239], ["Rh", "4i", 0.4584, 0, 0.2726], ["Ga", "4i", 0.2755, 0, 0.3483]], "relaxed_in": "r²SCAN", "starting_structure": "a calculated one from the Alexandria database"}, "ground_state": {"method": "r²SCAN", "program": "dft", "energy_above_hull_meV_per_atom": 70, "magnetic_order": "none"}, "notes_on_the_results": {"notes": ["By Löwdin's projections, Ga's p orbital along the axis of Vzz holds 0.84 electrons, and the two across it 0.74 each on average. These counts move charge from anions to cations, so they compare only between sites with like neighbours, and to about 0.03 electron. In our tests an imbalance of under 0.2 electron followed the gradient poorly.", "At V, Rh1, Rh2, Rh3 and Rh4, a coarser mesh of k-points may change the gradient by up to a quarter, or by 0.04 × 10²¹ V/m² where it is small.", "Where the asymmetry is near 1, Vzz's sign and axis say little."]}, "run_times": {"this_property": ["r²SCAN single point with electric field gradients, 2 runs (11 atoms): 22 s (600 k-points) and 37 s (1,440 k-points) on 16 vCPUs (Intel Xeon).", "r²SCAN single point (11 atoms, 600 k-points): 13 s on 16 vCPUs (AMD EPYC).", "Together these used 19 vCPU-minutes."]}}